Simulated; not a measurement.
{"formula": "NiAl2Se4", "space_group": "R-3m", "property": "altermagnetism and spin splitting", "method": {"name": "r²SCAN+rVV10", "program": "dft", "known_error": "Its classing of a given order agreed with a second analysis for all 137 antiferromagnets in our tests, so it is as sure as the calculated order and structure."}, "notes": ["These values belong to the calculated collinear order, which may well not be the real one, and another order would have others.", "The remaining notes are on the crystal's structure and ground state.", "Without a U, the gap in r²SCAN+rVV10 of a compound with moments on an open d shell can be several times too narrow.", "r²SCAN+rVV10 can choose the wrong magnetic order, or give one to a crystal that really has none."], "caution": "The crystal's structure or ground state is in some doubt; see the notes after the results.", "values": {"is_altermagnet": false, "largest_spin_moment_within_a_sphere_μB": 1.35}, "structure": {"cell": {"a": 3.778, "c": 38.196}, "sites": [["Ni", "3a", 0, 0, 0], ["Al", "6c", 0, 0, 0.2395], ["Se", "6c", 0, 0, 0.1226], ["Se", "6c", 0, 0, 0.3001]], "relaxed_in": "r²SCAN+rVV10", "starting_structure": "a calculated one from the Alexandria database"}, "ground_state": {"method": "r²SCAN+rVV10", "program": "dft", "energy_above_hull_meV_per_atom": 9, "magnetic_order": "antiferromagnetic"}, "notes_on_the_results": {"notes": ["In the calculated order, spins are opposed in 2/3 of the Ni–Ni pairs at 3.78 Å. The real crystal's pattern can be another.", "It isn't an altermagnet, since a translation takes one spin's atoms to the other's, which makes the two spins' bands the same at every k-point. None of the orders that were searched is one.", "The remaining notes are on the crystal's structure and ground state.", "A non-collinear magnetic order, of which none was calculated, is likely to be lower.", "In its magnetic order, a distortion strains the crystal by up to 0.3% and shifts atoms by up to 0.03 Å, which is averaged out in the structure that is given."]}}